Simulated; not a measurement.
{"formula": "Cu2HgGeSeS3", "space_group": "Cm", "property": "surface energy and band edges", "of": {"face": "(1 1 -1)", "terminations": ["Hg, with S at 0.71 Å and Cu at 1.19 Å beneath it as cut", "S, with Cu at 0.45 Å and S at 1.33 Å beneath it as cut"]}, "method": {"name": "r²SCAN on a slab", "program": "dft"}, "notes": ["The cut breaks 6.0 Cu–S (2.28 to 2.30 Å) and 6.0 Hg–S (2.57 to 2.60 Å) bonds per nm², for the two new faces together.", "The slab's two sides differ, so its energy and stress are their means, and any pair of numbers is in the order of the terminations.", "The slab is bare and stoichiometric. A learned potential (PET-OMat) chose its cut.", "The values leave out spin–orbit coupling.", "The remaining notes are on the crystal's structure and ground state.", "r²SCAN puts Cu's and Ag's filled d levels too high, so such a compound's gap is typically 0.6 to 1.1 eV too narrow, and can close."], "caution": "Some of these results are doubtful; see the notes after them.", "structure": {"cell": {"a": 7.894, "b": 7.877, "c": 6.596, "beta": 126.21}, "sites": [["Cu", "4b", 0, 0.2351, 0], ["Hg", "2a", 0.4911, 0, 0.4839], ["Ge", "2a", 0.9815, 0, 0.4806], ["Se", "2a", 0.3548, 0, 0.7649], ["S", "2a", 0.8938, 0, 0.7505], ["S", "4b", 0.3546, 0.2751, 0.2156]], "relaxed_in": "r²SCAN", "starting_structure": "a calculated one from the Open Quantum Materials Database", "slab": {"atoms": 40, "thickness_A": 24.6, "surface_cell": {"a": 5.58, "b": 6.62, "gamma": 114.5}}}, "values": {"mean_surface_energy_J_per_m2": null, "ionisation_energy_eV": null, "electron_affinity_eV": null}, "ground_state": {"method": "r²SCAN", "program": "dft", "energy_above_hull_meV_per_atom": 24, "magnetic_order": "none"}, "notes_on_the_results": {"notes": ["As cut, the slab seems to have an electric field inside, from a polar cut or from charge that passes between its sides, and it wasn't relaxed. Another termination of this face needn't have one. Such a field tilts a slab's levels, and makes its energy depend on its thickness. So its figures are unreliable, and none is given as a value."], "on_the_method": {"known_error": "None applies, since it gives no value."}}, "run_times": {"this_property": ["The learned potential PET-OMat, first guess at the structure, which DFT may not use (8 atoms): 7 s on 4 vCPUs (Intel Xeon).", "The learned potential PET-OMat, screening and relaxations of candidate slabs, 4 runs (at most 128 atoms): from 38 s (1 face) to 4.0 min (13 faces) on 16 vCPUs, summing to 7.6 min.", "r²SCAN single point, 26 runs: from 23 s (16 atoms, 105 k-points) to 8.6 min (80 atoms, 54 k-points, cell with vacuum) on 16 vCPUs (AMD EPYC), summing to 54 min.", "r²SCAN single point, 4 runs (8 atoms): from 31 s (225 k-points) to 43 s (210 k-points) on 4 vCPUs (AMD EPYC), summing to 2.6 min.", "r²SCAN relaxation in a fixed cell, 4 runs (12 k-points, cell with vacuum): from 92 s (48 atoms, 5 steps) to 4.6 min (80 atoms, 6 steps) on 16 vCPUs (AMD EPYC), summing to 12 min.", "r²SCAN single point with band energies, 2 runs (80 atoms, 15 k-points, bands at 17 k-points, cell with vacuum): 4.5 to 4.8 min each on 16 vCPUs (AMD EPYC).", "r²SCAN single point with band energies, 2 runs (8 atoms, bands at 1 k-point): 20 s (100 k-points) and 21 s (128 k-points) on 4 vCPUs (AMD EPYC).", "HSE06 single point with band energies, 2 runs (8 atoms, 100 k-points): 59 s (bands at 3 k-points) and 66 s (bands at 5 k-points) on 16 vCPUs (AMD EPYC).", "HSE06 single point, 3 runs: from 47 s (8 atoms, 100 k-points) to 84 min (48 atoms, 6 k-points, cell with vacuum) on 16 vCPUs (AMD EPYC), summing to 2.7 h.", "Together these used 66 vCPU-hours.", "These runs were for 7 cuts of its faces together."]}}